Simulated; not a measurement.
{"formula": "CsZr6CI14", "space_group": "Cmce", "property": "orbital make-up of the electronic states", "method": {"name": "r²SCAN+rVV10, with Löwdin's projections of the states", "program": "our DFT code", "known_error": "In our tests on 61 crystals, our DFT code and VASP agreed within 0.05 eV on a centre and 1 point on a share nine times in ten, but another choice of orbitals often changes a share by 10 to 60% of itself, and typically moves a centre by 0.1 eV, or by 0.3 for an early metal's d and 0.7 for a metal's p."}, "notes": ["Our DFT code projects the states on free atoms' orbitals, made orthogonal by Löwdin's method, and our own script averages over energy, so counts and shares are approximate.", "A shell's centre is the mean energy of the middle 80% of its filled states, over all its element's atoms, and its marks are the means around their 10% and 90% points. Its count includes its share of the bonds, so a formally empty shell has one too.", "Energies are from the valence-band top, and states are counted down to −17 eV. A shell may have gaps between its marks, so its centre is a mean and needn't be a level. Weight in a distant band can pull a mark far out, and the centre too.", "The shares of the highest filled and the lowest empty state are means over any states that are degenerate with them. Those within 0.3 eV can differ, since a flatter band nearby can outweigh that state.", "The rest of the states lies in shells that aren't named, such as most elements' outer s, or in no orbital, as between the atoms. Most metals' empty p shells aren't projected on, so their neighbours' counts and shares take in part of that weight.", "The empty d shell of Cs isn't projected on, so the other atoms' shares take in part of that weight.", "These states are calculated without spin–orbit coupling, which would split Cs 5p and I 5p.", "The remaining notes are on the crystal's structure and ground state.", "r²SCAN+rVV10 can choose the wrong magnetic order, or give one to a crystal that really has none."], "caution": "The crystal's structure or ground state is in some doubt; see the notes after the results.", "values": {"filled_shells": {"Cs 5p": {"electrons_per_atom": 6.0, "centre_eV": -9.65, "lower_mark_eV": -9.7, "upper_mark_eV": -9.6}, "Zr 4d": {"electrons_per_atom": 3.0, "centre_eV": -3.2, "lower_mark_eV": null, "upper_mark_eV": -1.0}, "C 2p": {"electrons_per_atom": 3.3, "centre_eV": -4.05, "lower_mark_eV": -5.4, "upper_mark_eV": -3.5}, "I 5p": {"electrons_per_atom": 5.3, "centre_eV": -3.73, "lower_mark_eV": -5.3, "upper_mark_eV": -2.1}}, "shares_within_0.3_eV_of_the_valence_band_top_percent": {"Zr 4d": 68, "I 5p": 27, "the rest": 6}, "shares_within_0.3_eV_of_the_conduction_band_bottom_percent": {"Zr 4d": 70, "I 5p": 24, "the rest": 6}, "shares_of_the_highest_filled_state_percent": {"Zr 4d": 67, "I 5p": 29, "the rest": 4}, "shares_of_the_lowest_empty_state_percent": {"Zr 4d": 74, "I 5p": 20, "the rest": 6}, "other_spins_edge_below_the_valence_band_top_eV": 0.92, "other_spins_edge_above_the_conduction_band_bottom_eV": 0.4, "top_and_bottom_have_opposite_spins": true}, "structure": {"cell": {"a": 15.875, "b": 14.347, "c": 12.973}, "sites": [["Cs", "4a", 0, 0, 0], ["Zr", "8f", 0, 0.131, 0.4032], ["Zr", "16g", 0.1046, 0.0636, 0.6067], ["C", "4b", 0.5, 0, 0], ["I", "8d", 0.2477, 0, 0], ["I", "8e", 0.25, 0.3483, 0.25], ["I", "8f", 0, 0.158, 0.7604], ["I", "16g", 0.1251, 0.0895, 0.2501], ["I", "16g", 0.1255, 0.2427, 0.5055]], "relaxed_in": "r²SCAN+rVV10", "starting_structure": "a calculated one from the Materials Project"}, "ground_state": {"method": "r²SCAN+rVV10", "program": "our DFT code", "energy_above_hull_meV_per_atom": 0, "magnetic_order": "ferromagnetic", "kind_of_order_is_decided_in_this_method": false}, "notes_on_the_results": {"notes": ["Part of Zr 4d lies far down, among the s bands, which pull its lower mark down to −8.0 eV, so that isn't given as a value.", "The highest energy at which Cs 5p holds most of the states is −9.58 eV, and the next band begins 3.60 eV above that.", "The remaining notes are on the crystal's structure and ground state.", "The magnetic order is undecided, since a rougher run with opposed spins, which are slight within the atomic spheres, ended near or below parallel spins and wasn't followed up.", "The ground state's band edges weren't searched for again with spin–orbit coupling, so its gap with that may be too wide.", "In r²SCAN+rVV10, a gap as narrow as this crystal's is often half the real one, or less."]}, "run_times": {"this_property": ["Our DFT code, r²SCAN+rVV10 single point with density of states (44 atoms, 48 k-points, 180-point k-mesh for the density of states, spin-polarised): 16 min on 16 vCPUs (Intel Xeon)."]}}